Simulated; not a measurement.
{"property": "XPS core-level shifts at a defect", "host": "monoclinic HfO₂", "formula": "HfO2", "space_group": "P2_1/c", "defect": "Sn on a site of Hf next to an interstitial Cu", "symbol": "Sn_Hf–Cu_i(-1)", "charge": -1, "series": ["Core-level shifts of Cu in monoclinic HfO₂", "Core-level shifts of Sn in monoclinic HfO₂", "Core-level shifts of the host's atoms around a guest on a site of Hf next to an interstitial Cu in monoclinic HfO₂"], "method": "Every value is calculated by DFT, and not measured, in the plane-wave PAW program VASP 6.6.1. The cell has 144 sites, on a lattice from r²SCAN in our DFT code, with one mean-value k-point, a cutoff of 410 eV, a finer grid for the density than usual and the PAW files Cu, Hf_sv_GW, O and Sn_d. The start is the lowest state of this charge in an earlier search of many sites, shapes and spins, in r²SCAN and HSE06. Its relaxation is in the meta-GGA r²SCAN, as a closed shell. That state's bonds, charges and core levels are used to choose at most three atoms, within 5.5 Å of the defect. On that structure, r²SCAN, the screened hybrid HSE06 and the GGA PBEsol give each one's binding energy as the difference of two total energies (ΔSCF), without and with a whole core hole. Its electron leaves the cell, the valence electrons relax, and the atoms and the other core electrons are held. The hole has no spin, and there is no spin–orbit coupling. Such an energy holds a constant of the PAW file, so only its shift is given, from a reference in the same supercell. Our own code aligns each cell with the perfect one by its far atoms' core levels, and takes out the potential of a charged defect's images, as Kumagai and Oba's point charges (Phys. Rev. B 89, 195205) in the crystal's calculated static permittivity. Bader charges are from critic2, with the smooth valence density summed in the whole density's basins, so they can differ from all-electron ones. The warm-ups start from neutral atoms' density, which in a charged cell draws a harmless warning from VASP's mixer (BRMIX).", "definitions": "A positive shift is to a higher binding energy. It's that between two peaks of one sample, with one Fermi level, in the limit of few defects. A defect that moves the Fermi level also moves all the peaks together, which isn't counted. A charged defect's own potential is counted, with no screening by free carriers or by a nearby defect of the other sign. The initial-state part is from the Kohn–Sham core level in the ground state, and the screening part is the rest, which is negative where the electrons screen the hole better than at the reference. The final state is the one that an SCF with a closed shell reached, and there are no satellites, widths or intensities. Few atoms lie beside a dilute defect, so a shift doesn't show that its peak could be seen. A small v is a vacancy.", "lab_check": "This method missed its lab check, whose mark was a mean miss of 25%. On 36 shifts of a host's atom with one or two known bonds changed, r²SCAN's mean miss was 0.63 eV, or 56% of the measured shifts' mean size (59% in HSE06 and 52% in PBEsol). Of the 34 that were measured at 0.3 eV or more, it gave 33 the right sign and 1 almost no shift, but it gave the smaller shift of Si–H in silicon the wrong sign. All are lines of O, C, Si, Ge or As, so no metal's line was checked, and none was measured at a lone defect in a bulk crystal. They are of the same bond at a surface, at an interface or in a film, where its strain, screening and charge differ. Our shift was too large in 13 of the 14 where our defect was charged (mostly O–H), and too small in 15 of the 22 where it was neutral. On 6 shifts between two forms of a guest, mostly in heavily doped or implanted samples, r²SCAN's mean miss was 2.55 eV (89%), with every sign right. Most of that miss is from two shifts in SiO₂ between forms of opposite charge, which it made about 2.5 times too large.", "known_error": "In our tests in r²SCAN, a cell about twice as large moved 35 shifts at 16 charged defects by a mean 0.02 eV (1.5% of their mean size) and at most 0.08, and 12 shifts at 6 neutral ones by a mean 0.04 eV (6%) and at most 0.15, at a deep defect in silicon. A cutoff of 600 eV with harder PAW files for the light elements moved 20 shifts by a mean 0.01 eV (0.7%). Like atoms' core levels in the perfect cells differ by up to 0.04 eV, and mostly by under 0.01, so a shift of under 0.1 eV means little. Searching 61 defects again, with three times the random moves, found a lower state at 7 of their 183 stable charges (4%).", "lines": [{"line": "Cu 2p", "atom": "Cu1", "which": "the defect's own Cu", "neighbours_in_r²SCAN": "3 O at 1.95 to 2.07 Å, 1 Sn at 2.42 Å and 3 Hf at 2.71 to 2.85 Å", "Bader_charge_in_r²SCAN_e": 0.53, "against": "the line of Cu_Hf(-3) in the same crystal", "shift_eV": {"r²SCAN": 2.35, "HSE06": 2.4, "PBEsol": 2.3}, "agreement_between_methods": "The three methods agree on the sign. They span 0.10 eV, or 4% of their mean size.", "parts_in_r²SCAN_eV": {"initial_state": 2.77, "screening": -0.42}, "alignment_and_images_included_in_r²SCAN_eV": 0.58, "reference_sites_in_r²SCAN": [{"neighbours": "4 O at 1.96 to 2.48 Å", "Bader_charge_e": 0.78}]}, {"line": "Sn 3d", "atom": "Sn2", "which": "the defect's own Sn", "neighbours_in_r²SCAN": "6 O at 2.09 to 2.68 Å and 1 Cu at 2.42 Å", "Bader_charge_in_r²SCAN_e": 1.61, "against": "the line of Sn_Hf(0) in the same crystal", "shift_eV": {"r²SCAN": -2.08, "HSE06": -2.17, "PBEsol": -1.9}, "agreement_between_methods": "The three methods agree on the sign. They span 0.27 eV, or 13% of their mean size.", "parts_in_r²SCAN_eV": {"initial_state": -1.69, "screening": -0.39}, "alignment_and_images_included_in_r²SCAN_eV": -0.09, "reference_sites_in_r²SCAN": [{"neighbours": "7 O at 2.04 to 2.39 Å", "Bader_charge_e": 2.57}]}, {"line": "O 1s", "atom": "O7", "which": "the O whose bonds the defect changes most, or one of several such, which is on or near a site of its own, 2.2 Å from the nearest part of the defect", "neighbours_in_r²SCAN": "2 Hf at 1.97 to 2.10 Å and 1 Sn at 2.22 Å", "Bader_charge_in_r²SCAN_e": -1.29, "against": "the line of O on the same kind of site in the perfect crystal", "shift_eV": {"r²SCAN": -0.82, "HSE06": -0.86, "PBEsol": -0.76}, "shift_from_the_mean_line_of_all_its_sites_eV": {"r²SCAN": -1.06, "HSE06": -1.12, "PBEsol": -1.0}, "agreement_between_methods": "The three methods agree on the sign. They span 0.10 eV, or 12% of their mean size.", "parts_in_r²SCAN_eV": {"initial_state": -0.54, "screening": -0.28}, "alignment_and_images_included_in_r²SCAN_eV": -0.06, "reference_sites_in_r²SCAN": [{"share": 0.5, "neighbours": "4 Hf at 2.14 to 2.25 Å", "Bader_charge_e": -1.36, "shift_from_the_mean_eV": 0.24}, {"is_this_atom's": true, "share": 0.5, "neighbours": "3 Hf at 2.04 to 2.14 Å", "Bader_charge_e": -1.3, "shift_from_the_mean_eV": -0.24}]}], "structure_in_r²SCAN": {"shape": "One Cu lies between the sites, with 3 O at 1.95 to 2.07 Å, 1 Sn at 2.42 Å and 3 Hf at 2.71 to 2.85 Å. One Sn lies on a 7-fold site of Hf, with 6 O at 2.09 to 2.68 Å and 1 Cu at 2.42 Å. Those two atoms are 2.42 Å apart.", "largest_force_eV_per_Å": 0.02, "triplet_above_the_closed_shell_at_this_structure_and_k_point_eV": 1.94, "nearest_and_most_shifted_atoms": {"columns": "atom, x, y and z (Å from the defect's middle), Bader charge (e), and initial-state shift (eV; Cu 2p, Hf 4f, O 1s and Sn 3d) from its own site in the perfect crystal, or for one of the defect's own atoms from its reference", "rows": ["Cu1 -0.415 0.287 1.100 +0.53 +2.77", "Sn2 0.415 -0.287 -1.099 +1.61 -1.69", "O3 -1.177 -0.928 2.426 -1.29 +0.50", "O4 -1.726 1.759 1.497 -1.31 +0.40", "O5 1.281 1.430 0.774 -1.31 -0.36", "O6 -0.311 -0.914 -2.957 -1.31 -0.07", "O7 -0.654 -2.029 -0.233 -1.29 -0.54", "O8 -1.455 0.904 -1.278 -1.30 -0.42", "O9 2.160 -1.463 -2.005 -1.35 -0.33", "O10 1.676 1.403 -2.155 -1.34 -0.26", "O11 0.639 1.311 3.208 -1.37 -0.22", "Hf12 0.081 2.865 1.762 +2.62 -0.26", "O13 1.809 -1.477 0.919 -1.33 -0.79", "Hf14 -2.951 0.185 2.187 +2.62 +0.02", "Hf15 0.080 -2.456 1.684 +2.64 -0.22", "Hf16 2.287 0.162 2.169 +2.63 -0.29", "Hf17 -2.428 -2.864 -0.449 +2.63 -0.37", "O18 3.586 1.590 1.406 -1.29 -0.45", "O19 -3.706 1.315 -2.122 -1.35 -0.37"]}, "references": {"Cu_Hf(-3)": "One Cu lies 0.73 Å from a 7-fold site of Hf, with 4 O at 1.96 to 2.48 Å.", "Sn_Hf(0)": "One Sn lies on a 7-fold site of Hf, with 7 O at 2.04 to 2.39 Å."}, "primitive_cell_Å": ["5.1136 0.0000 -0.0068", "0.0000 5.1816 0.0000", "-0.8647 0.0000 5.2237"], "supercell_matrix": [[-1, 2, -1], [1, 2, 1], [2, -1, -1]], "nearest_image_Å": 12.4}, "run_times": ["r²SCAN relaxation in VASP, with core levels and a triplet's single point, 3 runs (144 to 145 atoms): 1,214 to 3,014 s each on 16 vCPUs (AMD EPYC, Intel Xeon).", "r²SCAN relaxation of the perfect cell in VASP, with core levels (144 atoms): 401 s on 16 vCPUs (AMD EPYC).", "r²SCAN single point in VASP, and its Bader charges in critic2, 4 runs (144 to 145 atoms): 299 to 670 s each on 16 vCPUs (AMD EPYC).", "r²SCAN single points without a core hole and with each, in VASP, from a semilocal warm-up, 4 runs (144 to 145 atoms): 464 to 1,133 s each on 16 vCPUs (AMD EPYC).", "HSE06 single point without a core hole, in VASP, from a semilocal warm-up, 4 runs (144 to 145 atoms): 1,327 to 1,944 s each on 16 vCPUs (AMD EPYC).", "HSE06 single point with a core hole, in VASP, from a semilocal warm-up, 7 runs (144 to 145 atoms): 1,078 to 2,782 s each on 16 vCPUs (AMD EPYC, Intel Xeon).", "PBEsol single points without a core hole and with each, in VASP, from a semilocal warm-up, 4 runs (144 to 145 atoms): 283 to 743 s each on 16 vCPUs (AMD EPYC, Intel Xeon).", "PBEsol single point without a core hole, in VASP, from a semilocal warm-up (144 atoms): 178 s on 16 vCPUs (AMD EPYC)."]}